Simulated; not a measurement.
{"formula": "In2GaSn", "space_group": "P4/mmm", "property": "Mössbauer parameters", "of": {"nucleus": "119Sn"}, "method": {"name": "r²SCAN", "program": "dft", "known_error": "In our tests its isomer shifts missed 27 measured ones by 0.12 mm/s on average, and its splittings were typically a quarter off, and too large for tin(II)."}, "notes": ["The parameters are for atoms at rest. Velocities are for the γ ray of 23.87 keV. The splitting has the sign of eQVzz, for the excited level's tabulated quadrupole moment Q of −132 mb (Stone, IAEA, INDC(NDS)-0833, 2021).", "The isomer shift is against CaSnO₃ or SnO₂, from the density at the nucleus by a straight line that is fitted to the measured shifts of 27 sites. How well it ranks similar crystals hasn't been tested.", "Spin–orbit coupling is left out, which can move the gradients at and beside In and Sn. In our tests it moved some heavy elements' by next to nothing, and Bi's in Bi₂Se₃ by over half.", "The remaining notes are on the crystal's structure and ground state.", "r²SCAN puts grey tin, the reference for Sn, about 0.1 eV per atom too far below white tin, the metal (against the real difference in Mehl et al., arXiv:2010.07168). So a metal's formation energy can be about 0.1 eV too high for each Sn atom, as our fit to measured intermetallics also finds, with a wide scatter. That changes its energy above the hull only where elemental Sn is a competing phase."], "caution": "The crystal's structure or ground state is in some doubt; see the notes after the results.", "values": {"sites": {"Sn": {"isomer_shift_mm_per_s": 2.8, "quadrupole_splitting_mm_per_s": -0.39, "Vzz_1e21_V_per_m2": 4.66, "asymmetry": 0, "Vzz_axis": "along c"}}}, "structure": {"cell": {"a": 4.364, "c": 5.183}, "sites": [["In", "2e", 0, 0.5, 0.5], ["Ga", "1a", 0, 0, 0], ["Sn", "1c", 0.5, 0.5, 0]], "relaxed_in": "r²SCAN", "starting_structure": "a calculated one from the Alexandria database"}, "ground_state": {"method": "r²SCAN", "program": "dft", "energy_above_hull_meV_per_atom": 120, "magnetic_order": "none"}, "notes_on_the_results": {"notes": ["By Löwdin's projections, Sn's valence shell holds 1.54 s and 2.23 p electrons, of which the p orbital along the axis of Vzz holds 0.71 electrons, and the two across it 0.76 each on average. These counts move charge from anions to cations, so they compare only between sites with like neighbours, and to about 0.03 electron. In our tests an imbalance of under 0.2 electron followed the gradient poorly. In a few test crystals an s electron was worth about +3.6 mm/s of shift, and a p electron −0.4.", "The remaining notes are on the crystal's structure and ground state.", "The crystal's relaxation moved far from the starting structure."]}, "run_times": {"this_property": ["r²SCAN single point with electric field gradients (4 atoms, 9,720 k-points): 15 s on 16 vCPUs (AMD EPYC).", "r²SCAN single point with electric field gradients (4 atoms, 3,718 k-points): 21 s on 4 vCPUs (AMD EPYC).", "r²SCAN single point (4 atoms, 2,178 k-points): 19 s on 4 vCPUs (AMD EPYC).", "Together these used 6.7 vCPU-minutes."]}}